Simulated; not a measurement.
{"formula": "LiCuVO4", "space_group": "Imma", "property": "the electronic and static permittivities, Born charges and optical vibrations at Γ", "method": {"name": "the dielectric response, starting from the crystal as relaxed in r²SCAN+D4", "program": "our DFT code", "run_in": "r²SCAN+D4, with HSE06's ε∞", "as_run": ["Our DFT code calculated the vibrations at Γ and the Born charges in r²SCAN+D4, from the forces and the Berry phases with atoms moved, for the relaxed crystal, in its magnetic order and averaged over that order's domains. Perturbation theory here doesn't take that functional with spin, so the electronic permittivity is HSE06's, on the same structure. In our tests HSE06's electronic permittivity was 5% below the measured one in MnO, and 7 to 25% below PBEsol+U's in four oxides."], "by_quantity": ["birefringence: HSE06, on the structure from r²SCAN+D4, of the electrons alone, at long wavelengths; in size", "electronic permittivity: HSE06, on the structure from r²SCAN+D4", "refractive index: HSE06, on the structure from r²SCAN+D4, of the electrons alone, at long wavelengths"], "in_general": "Perturbation theory gives the electronic permittivity and, except in most magnets, the Born charges. Where it can't take the ground state's functional, another stands in. Harmonic vibrations give the ions' part. Against measurements, r²SCAN's electronic permittivity was typically 5% off (HSE06's 2%), at worst 31% high or 66% low, and the top frequency 3%. Across 120 crystals, r²SCAN's static permittivity was typically 4% off below 20, and 21% above. Our DFT code gives the electrons' response and force constants. A repeat uses VASP. Our own scripts take slopes where runs give only forces or Berry phases, impose symmetry and sum rules, find the modes, and apply Gonze and Lee's formulas."}, "notes": ["Our DFT code calculated the vibrations at Γ and the Born charges in r²SCAN+D4, from the forces and the Berry phases with atoms moved, for the relaxed crystal, in its magnetic order and averaged over that order's domains. Perturbation theory here doesn't take that functional with spin, so the electronic permittivity is HSE06's, on the same structure. In our tests HSE06's electronic permittivity was 5% below the measured one in MnO, and 7 to 25% below PBEsol+U's in four oxides."], "structure": {"cell": {"a": 5.63, "b": 5.728, "c": 8.695}, "sites": [["Li", "4c", 0.25, 0.25, 0.25], ["Cu", "4a", 0, 0, 0], ["V", "4e", 0, 0.25, 0.6164], ["O", "8h", 0, 0.0133, 0.7277], ["O", "8i", 0.2368, 0.25, -0.0002]], "relaxed_in": "r²SCAN+D4", "starting_structure": "a measured one from the Crystallography Open Database"}, "values": {"electronic_permittivity": "4.26 (in HSE06, on the structure from r²SCAN+D4)", "static_permittivity": 11.4, "refractive_index": "2.064 (in HSE06, on the structure from r²SCAN+D4)", "birefringence": "0.211 (in HSE06, on the structure from r²SCAN+D4)", "lowest_optical_vibration_at_Γ_in_cm⁻¹": "111 (in r²SCAN+D4)", "highest_vibration_at_Γ_without_the_longitudinal_shift_in_cm⁻¹": "889 (in r²SCAN+D4)", "highest_vibration_at_Γ_with_the_longitudinal_shift_in_cm⁻¹": 966}, "notes_on_the_results": {"notes": ["Electronic permittivity ε∞, with the ions held: 4.74 along a, 4.17 along b and 3.87 along c, with a mean of 4.26. Well below the gap and above the vibrations, the mean gives a refractive index of 2.064, and the birefringence is 0.211.", "Born charges in e, as means over directions: Li +1.34 (principal values +0.89, +1.49 and +1.66), Cu +2.14 (principal values +1.29, +2.43 and +2.70), V +3.90 (principal values +3.33, +3.35 and +5.03), O1 −1.62 (principal values −2.98, −0.97 and −0.93), O2 −2.07 (principal values −3.93, −1.37 and −0.90).", "Static permittivity, with the ions free and the cell held: 10.9 along a, 9.73 along b and 13.7 along c, with a mean of 11.4. Of the 7.17 that the ions add to the mean, 1.60 comes from the vibration at 151 cm⁻¹ (kinetic energy 61% Cu, 20% O and 17% V), 1.24 from that at 638 cm⁻¹ (67% O and 32% V) and 1.16 from that at 332 cm⁻¹ (88% Li). The polar vibrations' mean frequency, weighted by what each adds and taken over inverse squares, is 249 cm⁻¹.", "Optical vibrations at Γ, without the longitudinal shift, run from 111 to 889 cm⁻¹, and number 39. The lowest one's kinetic energy is 97% Cu, and the highest one's 86% O and 14% V. With the field that a long polar wave brings, the highest frequency in any direction is 966 cm⁻¹, and that vibration's kinetic energy is 67% O and 32% V.", "For comparison, the crystal was relaxed again and calculated wholly in PBEsol, with a U of 7 eV on Cu and 2.4 eV on V, without dispersion forces. Its volume there is 1.3% larger. That gives a mean electronic permittivity of 5.06 and a static one of 13.1, with the lowest vibration at 102 cm⁻¹."]}, "run_times": {"this_calculation": ["Our DFT code, r²SCAN+D4 finite-difference Γ-point phonons with their ground state (28 atoms, 98 k-points, spin-polarised): 91 min on 16 vCPUs (AMD EPYC).", "Our DFT code, r²SCAN+D4 single point with Berry-phase polarisation, 51 runs (28 atoms, 7×7×7 k-mesh, spin-polarised): 4.0 to 15 min each on 16 vCPUs, summing to 6.6 h.", "Our DFT code, HSE06 single point (28 atoms, 30 k-points, spin-polarised): 2.2 min on 16 vCPUs (Intel Xeon).", "Our DFT code, HSE06 DFPT permittivity and Born charges with their ground state (28 atoms, 30 k-points, spin-polarised): 37 min on 32 vCPUs (AMD EPYC).", "Our DFT code, PBEsol+U single point, 2 runs (28 atoms, 32 k-points, spin-polarised): 17 s each on 4 vCPUs (AMD EPYC).", "Our DFT code, PBEsol+U single point (28 atoms, 160 k-points, spin-polarised): 21 s on 16 vCPUs (AMD EPYC).", "Our DFT code, PBEsol+U search for the lowest filling of the orbitals (28 atoms, 15 k-points, spin-polarised, light settings): 27 s on 4 vCPUs (AMD EPYC).", "Our DFT code, PBEsol+U relaxation (28 atoms, 32 k-points, spin-polarised, 7 steps): 22 s on 16 vCPUs (Intel Xeon).", "Our DFT code, PBEsol+U single point with band energies, 2 runs (28 atoms, 160 k-points, spin-polarised): 32 s (bands at 80 k-points) and 34 s (bands at 25 k-points) on 16 vCPUs.", "Our DFT code, PBEsol+U DFPT Γ-point phonons, permittivity and Born charges with their ground state (28 atoms, 64 k-points, 64-point k-mesh for the field's response in a reduced basis, spin-polarised): 83 min on 16 vCPUs (AMD EPYC).", "Together these used 173 vCPU-hours."]}}